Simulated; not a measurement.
{"material": "amorphous SiO₂/largely crystalline HfO₂ with an oxide layer of 75% P and 25% La", "family": "dipole layers between amorphous silica and largely crystalline hafnia", "design": {"dopant": "La", "codopant": "P", "share": 75}, "added_cations_1e14_per_cm2": {"La": 1.81, "P": 5.44}, "method": "Learned potentials made this structure. NEP89 quenched the two films, and PET-MAD relaxed them, and then, with every mass set to 25 u, melted the middle of the stack at 5000 K, held it at 3200 K for 4.5 ps, cooled it to 1400 K in 9 ps and then to 100 K, and relaxed it. r²SCAN at 500 eV (PAW, Γ point, dipole correction) then relaxed it for up to 12 steps, towards 0.12 eV/Å. Atoms tagged 0 stayed where the potentials put them, and those tagged 2 moved as one body. The undoped stacks' and crystalline oxides' values were calculated beforehand in the DFT code, with the same PAW files. A threshold shift is the vacuum step of a blank, which is the same stack with a layer of HfO₂, less this stack's. In trials with P alone, no chain of bonds joined the silica to the hafnia in 3 of 16 cells. The shift of such a cell is that of two separate faces with the oxide between them, and not of a bonded gate stack.", "check_against_measurements": "This method missed its check: for six elements, differences between mean shifts were 0.32 V off, where 0.25 was allowed and predicting no change gives 0.44. That supports a large change's direction, and not its size. The other quantities are unchecked. No measured shift was compared for P.", "limits": "There is no silicon channel, gate metal or fixed charge, and the layer was put at the interface by hand. The potentials have no explicit long-range electrostatics. PET-MAD's energies favour large dipoles more than r²SCAN's do, so it probably exaggerates differences between layers. The slab's free faces can set its gap. The melt's height is fixed by an assumed volume for each oxide, which the added thickness mostly repeats.", "note": "This is one small glass. Its step scatters from glass to glass by 0.6 to 1.2 V, depending on the layer, so only the mean of many is a prediction. A state's shares are as the DFT code divides it among the atoms, and another division would give other shares.", "zero_of_the_shifts": "The blank only adds HfO₂ to HfO₂, which should shift nothing, yet its vacuum step lies 0.26 ± 0.05 V from that of the stack with no layer, for an unknown cause. So the zero of these shifts is unsure by about that much, and those from the blank were mostly more negative than the measured ones.", "threshold_shift_of_all_cells_V": {"mean": -0.51, "standard_error": 0.103, "cells": 127, "mean_from_the_stack_with_no_layer": -0.246}, "r2SCAN": {"vacuum_step_hafnia_less_silica_eV": -0.645, "slab_gap_eV": 3.53, "highest_filled_state_shares": {"Si": 0.0, "O": 0.95, "Hf": 0.05, "P": 0.0, "La": 0.0}, "lowest_empty_state_shares": {"Si": 0.0, "O": 0.43, "Hf": 0.57, "P": 0.0, "La": 0.0}, "threshold_shift_V": -0.515, "largest_force_left_eV_per_angstrom": 0.117, "dopants": {"La": {"effective_coordination_number": 3.85, "oxygen_bond_angstrom": 2.338, "share_of_its_oxygens_on_Si": 0.09, "share_of_its_oxygens_on_Hf": 0.45}, "P": {"effective_coordination_number": 3.89, "oxygen_bond_angstrom": 1.538, "share_of_its_oxygens_on_Si": 0.05, "share_of_its_oxygens_on_Hf": 0.64}}, "Si_O_Si_bridges": 47, "oxygens_on_one_Si": 2, "O_O_bonds": 0}, "structure_from_the_learned_potentials": {"cell_angstrom": [10.5, 10.5, 31.0], "elements": "Si Si O O Si O Si O Si Si O O O O O O Si O O Si O O Si O O O O O Si O O O O Si O O Si Si O O Si O Si Si O O Si Si O O O O O O Si O O O O O O O Si O O Si O Si Si O O Si O O O O O O Hf O Hf O O O Hf O O O O O O O Hf O O Hf O O O Hf O Hf Hf Hf Hf O Hf O Hf Hf O Hf O O O O O Hf O O Hf Hf O O Hf Hf O O O O O O O O O Hf Hf O O O Hf O Hf Hf P O La O P La O P O O O O O O O O O P O O O P O O P O", "tags": "01010000111000011101111001001111111001100001110001010110001110011110111022211112211121111122122211112122122121122121211221212111121112221121111211111111111111111111111111", "positions_angstrom": [[4.026, 0.804, 6.384], [8.476, 4.399, 13.449], [7.85, 9.579, 5.538], [7.75, 6.663, 10.271], [6.425, 9.243, 6.296], [7.815, 1.216, 8.752], [9.622, 6.257, 6.213], [5.628, 2.714, 9.031], [4.829, 7.944, 11.149], [2.682, 2.543, 10.802], [1.463, 5.549, 11.873], [0.784, 2.546, 5.693], [5.471, 4.987, 5.744], [0.204, 5.222, 5.513], [9.85, 6.064, 7.832], [5.459, 7.747, 9.65], [6.677, 1.77, 9.748], [1.995, 10.026, 9.91], [6.724, 6.075, 7.805], [6.418, 6.46, 9.333], [10.375, 4.5, 10.057], [3.637, 3.807, 10.481], [0.495, 4.297, 11.569], [9.876, 7.841, 5.866], [8.093, 5.905, 5.704], [4.515, 9.427, 11.702], [2.8, 4.302, 5.632], [1.184, 4.244, 7.706], [7.545, 7.009, 11.84], [5.751, 0.548, 10.267], [1.62, 6.267, 9.332], [2.165, 2.06, 9.364], [7.662, 3.005, 13.485], [4.739, 4.035, 9.317], [5.674, 5.171, 9.954], [3.598, 0.368, 7.917], [8.024, 10.09, 8.661], [1.94, 6.724, 10.868], [5.994, 7.382, 12.161], [4.524, 2.376, 6.228], [1.084, 0.961, 5.996], [5.212, 10.276, 5.912], [9.383, 9.387, 6.108], [8.751, 9.742, 11.572], [9.89, 4.171, 12.739], [3.482, 1.365, 11.537], [1.238, 4.073, 6.094], [2.177, 0.593, 8.706], [4.113, 4.438, 7.885], [4.178, 10.486, 14.471], [6.049, 7.687, 5.897], [3.484, 7.064, 11.174], [2.629, 0.649, 5.516], [8.034, 9.488, 10.148], [7.265, 1.793, 12.488], [6.734, 9.429, 7.898], [9.28, 9.691, 7.713], [1.032, 0.646, 7.584], [7.387, 2.491, 11.01], [1.405, 2.961, 11.693], [1.032, 7.995, 11.192], [10.432, 10.447, 5.415], [4.257, 4.004, 6.328], [8.185, 0.463, 12.451], [7.844, 5.739, 12.788], [1.239, 9.594, 11.311], [10.234, 10.178, 11.213], [0.467, 5.274, 8.726], [4.84, 0.506, 11.612], [8.472, 8.292, 12.357], [1.798, 9.988, 12.744], [6.55, 6.152, 6.211], [5.537, 9.797, 24.773], [8.003, 8.378, 23.431], [2.988, 9.921, 24.887], [1.518, 6.04, 17.008], [3.035, 7.83, 19.09], [1.106, 3.112, 21.413], [0.711, 1.132, 20.673], [0.011, 9.948, 24.93], [9.839, 1.374, 24.577], [5.785, 4.95, 18.399], [0.106, 8.206, 22.768], [0.484, 7.934, 17.948], [9.606, 4.712, 24.444], [9.054, 1.24, 17.75], [9.57, 2.435, 20.232], [10.435, 6.504, 20.456], [8.29, 9.306, 16.832], [0.17, 5.018, 22.755], [3.099, 6.578, 24.814], [8.027, 4.526, 23.26], [4.976, 1.482, 20.707], [0.603, 3.037, 24.723], [8.472, 6.404, 24.904], [6.759, 9.982, 23.204], [3.972, 3.055, 21.268], [9.913, 10.048, 20.13], [6.734, 2.042, 20.16], [1.508, 6.373, 19.218], [5.567, 1.322, 22.968], [3.865, 8.301, 20.947], [4.242, 8.26, 24.325], [1.932, 3.033, 23.198], [4.252, 8.099, 17.472], [2.755, 8.287, 22.911], [1.644, 9.984, 23.28], [0.649, 4.464, 19.045], [4.294, 1.074, 24.577], [8.905, 8.442, 21.195], [2.279, 8.262, 16.136], [9.664, 8.053, 24.482], [0.412, 6.464, 24.786], [1.816, 10.025, 21.291], [2.833, 4.825, 22.97], [8.46, 7.983, 19.292], [5.82, 1.764, 25.585], [2.181, 3.283, 18.118], [4.544, 10.072, 20.618], [8.69, 2.984, 25.286], [6.968, 6.352, 23.387], [10.086, 4.483, 20.729], [8.078, 0.894, 23.856], [8.219, 4.66, 19.762], [4.362, 4.961, 24.479], [3.944, 5.028, 21.052], [10.439, 7.592, 15.499], [0.225, 1.081, 22.844], [3.041, 4.869, 19.251], [3.518, 3.038, 24.648], [7.525, 9.797, 21.386], [5.297, 8.36, 22.61], [4.504, 6.279, 16.609], [5.591, 6.79, 24.761], [2.772, 1.169, 23.056], [1.726, 6.488, 23.216], [8.095, 2.761, 19.017], [8.124, 3.616, 17.124], [6.05, 4.317, 25.265], [1.95, 1.777, 19.304], [9.583, 9.427, 18.241], [5.104, 6.61, 20.544], [6.946, 6.521, 19.443], [6.88, 2.831, 24.346], [5.009, 4.929, 17.073], [10.162, 1.167, 15.288], [1.86, 10.403, 14.925], [6.165, 4.58, 15.95], [5.46, 10.229, 15.229], [7.877, 8.123, 15.233], [5.4, 8.807, 15.855], [7.692, 4.821, 16.359], [8.51, 4.886, 15.026], [5.878, 7.879, 18.467], [6.797, 10.26, 14.556], [5.453, 0.841, 16.433], [7.822, 6.177, 17.02], [2.988, 1.636, 16.658], [7.62, 6.812, 21.442], [0.516, 2.688, 17.063], [5.732, 1.325, 12.701], [10.295, 1.364, 16.782], [4.583, 1.769, 18.609], [5.365, 5.098, 22.743], [3.768, 10.057, 17.702], [1.037, 7.414, 16.524], [0.586, 0.079, 17.262], [3.929, 3.903, 16.958], [4.156, 0.98, 17.385], [2.471, 6.512, 21.202]]}, "structure_after_r2SCAN": {"cell_angstrom": [10.5, 10.5, 31.0], "elements": "Si Si O O Si O Si O Si Si O O O O O O Si O O Si O O Si O O O O O Si O O O O Si O O Si Si O O Si O Si Si O O Si Si O O O O O O Si O O O O O O O Si O O Si O Si Si O O Si O O O O O O Hf O Hf O O O Hf O O O O O O O Hf O O Hf O O O Hf O Hf Hf Hf Hf O Hf O Hf Hf O Hf O O O O O Hf O O Hf Hf O O Hf Hf O O O O O O O O O Hf Hf O O O Hf O Hf Hf P O La O P La O P O O O O O O O O O P O O O P O O P O", "tags": "01010000111000011101111001001111111001100001110001010110001110011110111022211112211121111122122211112122122121122121211221212111121112221121111211111111111111111111111111", "positions_angstrom": [[4.026, 0.804, 6.384], [8.494, 4.334, 13.448], [7.85, 9.579, 5.538], [7.759, 6.612, 10.31], [6.425, 9.243, 6.296], [7.815, 1.216, 8.752], [9.622, 6.257, 6.213], [5.628, 2.714, 9.031], [4.832, 7.889, 11.15], [2.706, 2.528, 10.794], [1.41, 5.522, 11.872], [0.784, 2.546, 5.693], [5.471, 4.987, 5.744], [0.204, 5.222, 5.513], [9.85, 6.064, 7.832], [5.466, 7.712, 9.65], [6.668, 1.763, 9.746], [1.982, 10.04, 9.921], [6.724, 6.075, 7.805], [6.437, 6.433, 9.347], [10.364, 4.472, 10.024], [3.639, 3.81, 10.484], [0.482, 4.248, 11.528], [9.876, 7.841, 5.866], [8.093, 5.905, 5.704], [4.513, 9.38, 11.663], [2.8, 4.302, 5.632], [1.184, 4.244, 7.706], [7.554, 6.982, 11.88], [5.768, 0.524, 10.265], [1.628, 6.244, 9.34], [2.201, 2.065, 9.345], [7.603, 2.989, 13.49], [4.736, 4.028, 9.317], [5.686, 5.147, 9.953], [3.598, 0.368, 7.917], [8.024, 10.09, 8.661], [1.938, 6.688, 10.882], [5.993, 7.324, 12.158], [4.524, 2.376, 6.228], [1.084, 0.961, 5.996], [5.212, 10.276, 5.912], [9.383, 9.387, 6.108], [8.774, 9.73, 11.592], [9.835, 4.065, 12.635], [3.524, 1.357, 11.521], [1.238, 4.073, 6.094], [2.177, 0.593, 8.706], [4.113, 4.438, 7.885], [4.482, 10.004, 14.583], [6.049, 7.687, 5.897], [3.49, 7.001, 11.188], [2.629, 0.649, 5.516], [8.095, 9.486, 10.144], [7.237, 1.764, 12.492], [6.734, 9.429, 7.898], [9.28, 9.691, 7.713], [1.032, 0.646, 7.584], [7.324, 2.493, 11.029], [1.413, 2.934, 11.658], [1.052, 7.974, 11.187], [10.432, 10.447, 5.415], [4.257, 4.004, 6.328], [8.204, 0.481, 12.421], [7.89, 5.754, 12.9], [1.287, 9.568, 11.35], [10.28, 10.15, 11.325], [0.467, 5.274, 8.726], [4.853, 0.453, 11.605], [8.489, 8.268, 12.354], [1.931, 9.89, 12.765], [6.55, 6.152, 6.211], [6.042, 9.366, 24.884], [8.507, 7.946, 23.542], [3.492, 9.489, 24.998], [1.866, 5.693, 17.118], [3.499, 7.414, 19.223], [1.579, 2.679, 21.533], [1.155, 0.708, 20.795], [0.515, 9.517, 25.041], [10.343, 0.943, 24.688], [6.233, 4.514, 18.533], [0.607, 7.778, 22.884], [0.923, 7.613, 18.1], [10.11, 4.28, 24.555], [9.444, 0.888, 17.839], [10.007, 2.053, 20.326], [10.907, 6.112, 20.588], [8.648, 8.958, 16.96], [0.67, 4.592, 22.871], [3.603, 6.147, 24.925], [8.532, 4.094, 23.371], [5.48, 1.058, 20.783], [1.107, 2.606, 24.834], [8.976, 5.972, 25.016], [7.263, 9.551, 23.315], [4.48, 2.62, 21.365], [10.368, 9.643, 20.241], [7.206, 1.671, 20.189], [1.959, 5.982, 19.335], [6.071, 0.89, 23.079], [4.356, 7.882, 21.066], [4.746, 7.829, 24.436], [2.436, 2.602, 23.309], [4.708, 7.705, 17.608], [3.259, 7.856, 23.022], [2.148, 9.552, 23.391], [1.113, 4.066, 19.182], [4.798, 0.643, 24.688], [9.401, 8.016, 21.313], [2.724, 7.905, 16.288], [10.169, 7.622, 24.593], [0.916, 6.032, 24.897], [2.28, 9.608, 21.402], [3.337, 4.394, 23.081], [8.921, 7.581, 19.405], [6.324, 1.333, 25.696], [2.622, 2.852, 18.235], [5.033, 9.652, 20.732], [9.194, 2.552, 25.397], [7.472, 5.921, 23.498], [10.558, 4.07, 20.856], [8.582, 0.462, 23.967], [8.705, 4.309, 19.845], [4.866, 4.53, 24.59], [4.419, 4.595, 21.146], [10.878, 7.364, 15.645], [0.719, 0.658, 22.958], [3.492, 4.442, 19.36], [4.023, 2.607, 24.759], [8.007, 9.371, 21.492], [5.793, 7.936, 22.725], [4.863, 5.854, 16.81], [6.095, 6.359, 24.872], [3.276, 0.738, 23.167], [2.23, 6.056, 23.327], [8.565, 2.433, 19.079], [8.622, 3.337, 17.147], [6.555, 3.885, 25.376], [2.364, 1.351, 19.405], [9.967, 9.057, 18.358], [5.583, 6.174, 20.67], [7.419, 6.126, 19.563], [7.384, 2.4, 24.457], [5.418, 4.51, 17.228], [10.532, 0.825, 15.387], [2.168, 10.004, 15.013], [6.555, 4.226, 16.079], [5.795, 9.809, 15.3], [8.316, 7.825, 15.313], [5.816, 8.399, 15.957], [8.078, 4.527, 16.435], [8.762, 4.707, 15.029], [6.317, 7.489, 18.615], [7.09, 9.886, 14.557], [5.808, 0.43, 16.487], [8.198, 5.877, 17.108], [3.367, 1.201, 16.767], [8.111, 6.392, 21.553], [0.924, 2.307, 17.187], [5.741, 1.198, 12.75], [10.687, 1.003, 16.879], [4.995, 1.364, 18.701], [5.868, 4.658, 22.858], [4.196, 9.647, 17.851], [1.464, 7.099, 16.677], [0.96, -0.296, 17.337], [4.377, 3.45, 17.082], [4.549, 0.564, 17.488], [2.952, 6.079, 21.315]]}, "run_times": ["melt and quench of 2 cells with the learned potential PET-MAD, 64 runs (170 atoms): 2,454 to 5,757 s each on 4 vCPUs (AMD EPYC, Intel Xeon).", "r²SCAN relaxation, 128 runs (170 atoms): 108 to 1,222 s each on 16 vCPUs (AMD EPYC, Intel Xeon).", "HSE06 single point, 4 runs (170 atoms): 408 to 921 s each on 16 vCPUs (AMD EPYC, Intel Xeon)."]}